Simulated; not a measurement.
{"formula": "BaAl2Si3O4N4", "space_group": "Cmc2_1", "property": "surface energy and band edges", "of": {"face": "(0 2 1)", "terminations": ["half a plane of Ba, with Si at 0.27 Å beneath it as cut", "half a plane of Ba, with Al at 0.39 Å beneath it as cut"]}, "method": {"name": "r²SCAN on a slab, with HSE06 for the band edges that are marked so", "program": "dft", "known_error": "We haven't tested such a face's values against measurement."}, "notes": ["The cut leaves half of one plane on each side, and a face that ends in a whole plane can have very different values.", "The slab's two sides differ, so its energy and stress are their means, and any pair of numbers is in the order of the terminations.", "The slab is bare and stoichiometric. A learned potential (PET-OMat) chose its cut and starting positions, from which r²SCAN relaxed it, with its middle held. A reconstruction may have been missed.", "The remaining notes are on the crystal's structure and ground state.", "The gap in r²SCAN is typically 20 to 30% too narrow, by our tests."], "caution": "Some of these results are doubtful; see the notes after them.", "structure": {"cell": {"a": 5.729, "b": 13.524, "c": 9.508}, "sites": [["Ba", "4a", 0, 0.0165, 0], ["Al", "4a", 0, 0.2873, 0.0377], ["Al", "4a", 0, 0.4736, 0.2541], ["Si", "4a", 0, 0.298, 0.4853], ["Si", "8b", 0.2445, 0.3265, 0.7606], ["O", "4a", 0, 0.4068, 0.4104], ["O", "4a", 0, 0.4068, 0.1016], ["O", "8b", 0.2494, 0.0502, 0.2592], ["N", "4a", 0, 0.2081, 0.35], ["N", "4a", 0, 0.2874, 0.8446], ["N", "8b", 0.246, 0.2893, 0.5881]], "relaxed_in": "r²SCAN", "starting_structure": "a calculated one from the Open Quantum Materials Database", "slab": {"atoms": 168, "thickness_A": 16.5, "surface_cell": {"a": 11.46, "b": 12.01, "gamma": 76.2}}}, "values": {"mean_surface_energy_J_per_m2": 1.95, "ionisation_energy_eV": null, "electron_affinity_eV": null, "mean_tensile_surface_stress_averaged_over_directions_N_per_m": 1.0, "outer_atoms_move_out_from_slab_middle_A": [{"Ba": -0.16}, {"Ba": -0.03}]}, "ground_state": {"method": "r²SCAN", "program": "dft", "energy_above_hull_meV_per_atom": 0, "magnetic_order": "none"}, "notes_on_the_results": {"notes": ["Once relaxed, the slab seems to have an electric field inside, which tilts its levels from one face to the other. So its levels are unreliable, and aren't given as values.", "Relaxing forms new Al–N bonds of 1.90 Å in place of severed ones.", "It moves Ba atoms by up to 2.2 Å, so the values are of a face that has rearranged, and may no longer end as it was cut.", "The slab has a gap of at most 0.2 eV, because its faces have states of their own or charge passes between them. Moments or a larger reconstruction could widen the gap and lower the energy.", "The cut breaks 4.5 Ba–O (2.85 to 3.16 Å), 3.0 Al–N (1.85 Å), 3.0 Al–O (1.71 to 1.74 Å), 2.2 Ba–N (3.12 to 3.36 Å) and 1.5 Si–N (1.77 Å) bonds per nm², besides 1.5 Ba–O (3.37 Å) contacts, for the two new faces together."]}, "run_times": {"this_property": ["The learned potential PET-OMat, first guess at the structure, which DFT may not use (28 atoms): 23 s on 4 vCPUs (Intel Xeon).", "The learned potential PET-OMat, screening and relaxations of candidate slabs, 4 runs: from 3.4 min (at most 128 atoms, 1 face) to 14 min (at most 128 atoms, 12 faces) on 16 vCPUs, summing to 32 min.", "r²SCAN relaxation in a fixed cell, 7 runs (cell with vacuum): from 41 s (56 atoms, 6 k-points, 6 steps) to 13 min (168 atoms, 12 k-points, 7 steps) on 16 vCPUs (Intel Xeon), summing to 27 min.", "r²SCAN single point, 16 runs: from 14 s (56 atoms, 20 k-points) to 12 min (168 atoms, 25 k-points, cell with vacuum) on 16 vCPUs, summing to 43 min.", "r²SCAN single point, 3 runs (28 atoms): from 13 s (45 k-points) to 15 s (42 k-points) on 4 vCPUs (AMD EPYC), summing to 43 s.", "r²SCAN single point with band energies, 3 runs (cell with vacuum): from 46 s (84 atoms, 9 k-points, bands at 14 k-points) to 22 min (168 atoms, 25 k-points, bands at 14 k-points) on 16 vCPUs, summing to 26 min.", "r²SCAN single point with band energies, 2 runs (28 atoms, bands at 1 k-point): 10 s (32 k-points) and 11 s (24 k-points) on 4 vCPUs (AMD EPYC).", "HSE06 single point with band energies (28 atoms, 24 k-points, bands at 1 k-point): 31 s on 16 vCPUs (Intel Xeon).", "HSE06 single point, 3 runs (4 k-points, cell with vacuum): from 95 s (56 atoms) to 6.8 min (112 atoms) on 16 vCPUs (Intel Xeon), summing to 12 min.", "Together these used 38 vCPU-hours.", "These runs were for 4 cuts of its faces together."]}}